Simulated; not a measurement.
{"formula": "Ba3In3Sn", "space_group": "C2/m", "property": "electric field gradients and quadrupole couplings", "method": {"name": "r²SCAN", "program": "dft", "known_error": "In our tests on 74 crystals, 83 quadrupole couplings of various elements lay typically 10% from the measured ones, and within 25% four times in five, though small ones can be far off."}, "notes": ["The gradients are for atoms at rest. Vzz is the tensor's principal value of largest size. A coupling is the size of eQVzz/h, for the isotope's tabulated quadrupole moment Q (Stone, IAEA, INDC(NDS)-0833, 2021). A site's number counts its element's sites in the structure's order.", "Spin–orbit coupling is left out, which can move the gradients at and beside In and Sn. In our tests it moved some heavy elements' by next to nothing, and Bi's in Bi₂Se₃ by over half."], "caution": "Some of these results are doubtful; see the notes after them.", "structure": {"cell": {"a": 13.447, "b": 4.807, "c": 17.292, "beta": 108.19}, "sites": [["Ba", "4i", 0.0135, 0, 0.3908], ["Ba", "4i", 0.1128, 0, 0.9241], ["Ba", "4i", 0.2382, 0, 0.2341], ["In", "4i", 0.3344, 0, 0.4595], ["In", "4i", 0.4013, 0, 0.9217], ["In", "4i", 0.4803, 0, 0.7699], ["Sn", "4i", 0.2864, 0, 0.6205]], "relaxed_in": "r²SCAN", "starting_structure": "a calculated one from the Alexandria database"}, "values": {"sites": {"Ba1": {"Vzz_1e21_V_per_m2": 6.4, "asymmetry": 0.45, "isotope": "137Ba", "quadrupole_coupling_size_MHz": 36.5, "highest_NQR_line_MHz": 18.9}, "Ba2": {"Vzz_1e21_V_per_m2": 3.9, "asymmetry": 0.62, "isotope": "137Ba", "quadrupole_coupling_size_MHz": 22.2, "highest_NQR_line_MHz": 11.8}, "Ba3": {"Vzz_1e21_V_per_m2": -2.67, "asymmetry": 0.22, "isotope": "137Ba", "quadrupole_coupling_size_MHz": 15.2, "highest_NQR_line_MHz": 7.67}, "In1": {"Vzz_1e21_V_per_m2": -3.07, "asymmetry": 0.06, "Vzz_axis": "at 54° to its shortest bond (to Sn)", "isotope": "115In", "quadrupole_coupling_size_MHz": 57.3, "highest_NQR_line_MHz": 9.54}, "In2": {"Vzz_1e21_V_per_m2": 8.7, "asymmetry": 0.61, "Vzz_axis": "along b", "isotope": "115In", "quadrupole_coupling_size_MHz": 162, "highest_NQR_line_MHz": 26.2}, "In3": {"Vzz_1e21_V_per_m2": -8.61, "asymmetry": 0.18, "Vzz_axis": "at 88° to its shortest bond (to Sn)", "isotope": "115In", "quadrupole_coupling_size_MHz": 161, "highest_NQR_line_MHz": 26.7}, "Sn": {"Vzz_1e21_V_per_m2": 8.1, "asymmetry": 0.19}}}, "ground_state": {"method": "r²SCAN", "program": "dft", "energy_above_hull_meV_per_atom": 100, "magnetic_order": "none"}, "notes_on_the_results": {"notes": ["By Löwdin's projections, In1's p orbital along the axis of Vzz holds 0.69 electrons, and the two across it 0.64 each on average; In2's p orbital along the axis of Vzz holds 0.69 electrons, and the two across it 0.77 each on average; In3's p orbital along the axis of Vzz holds 0.80 electrons, and the two across it 0.69 each on average. These counts move charge from anions to cations, so they compare only between sites with like neighbours, and to about 0.03 electron. In our tests an imbalance of under 0.2 electron followed the gradient poorly.", "At Ba1, Ba2, Ba3 and Sn, a coarser mesh of k-points may change the gradient by up to a quarter, or by 0.04 × 10²¹ V/m² where it is small."]}, "run_times": {"this_property": ["r²SCAN single point with electric field gradients, 2 runs (14 atoms): 23 s (200 k-points) and 58 s (432 k-points) on 16 vCPUs (Intel Xeon).", "r²SCAN single point (14 atoms, 200 k-points): 43 s on 16 vCPUs (Intel Xeon).", "Together these used 33 vCPU-minutes."]}}